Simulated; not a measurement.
{"formula": "CsAg2BrCl2", "space_group": "P2_1/m", "property": "spin–orbit splittings at the band edges", "method": {"name": "r²SCAN with spin–orbit coupling", "program": "dft", "known_error": "In our tests on 11 semiconductors with no atom heavier than tellurium, r²SCAN's split-off energies were typically 5% under the measured ones (in Carrier and Wei, arXiv:cond-mat/0403409), while its gaps are usually too narrow, and its spin splittings have had only one test against measurement (Sakano et al., arXiv:1205.3005)."}, "notes": ["The bands, and so the gap, were made self-consistent with spin–orbit coupling, with no atom moved.", "The crystal has an inversion, which with time reversal keeps every level twofold, so no band's spins are split.", "The remaining notes are on the crystal's structure and ground state.", "r²SCAN+rVV10 puts Cu's and Ag's filled d levels too high, so such a compound's gap is typically 1 to 2 eV too narrow, and can close."], "values": {"r²SCAN_gap_without_the_coupling_eV": 2.47, "r²SCAN_gap_with_the_coupling_eV": 2.43, "valence_top_at": "Γ", "conduction_bottom_at": "Γ", "valence_spin_splitting_meV": 0, "valence_spin_splitting_coefficient_α_eV_Å": 0, "conduction_spin_splitting_meV": 0, "conduction_spin_splitting_coefficient_α_eV_Å": 0}, "structure": {"cell": {"a": 7.719, "b": 5.895, "c": 7.918, "beta": 106.49}, "sites": [["Cs", "2e", 0.1469, 0.25, 0.3121], ["Ag", "4f", 0.4016, 0.0034, 0.8133], ["Br", "2e", 0.7125, 0.25, 0.9292], ["Cl", "2e", 0.1106, 0.25, 0.7457], ["Cl", "2e", 0.6229, 0.25, 0.4506]], "relaxed_in": "r²SCAN+rVV10", "starting_structure": "a calculated one from the Alexandria database"}, "ground_state": {"method": "r²SCAN+rVV10", "program": "dft", "energy_above_hull_meV_per_atom": 27, "magnetic_order": "none"}, "notes_on_the_results": {"notes": ["Without the coupling, neither edge is a threefold level that lies clear of the other bands, so no split-off energy is given."]}, "run_times": {"this_property": ["r²SCAN single point, 2 runs (12 atoms): 19 s (24 k-points) and 28 s (120 k-points) on 4 vCPUs (Intel Xeon).", "r²SCAN single point with band energies (12 atoms, 24 k-points, bands at 91 k-points): 17 s on 16 vCPUs (Intel Xeon).", "r²SCAN single point with band energies (12 atoms, 24 k-points, bands at 10 k-points): 17 s on 4 vCPUs (Intel Xeon).", "r²SCAN+SOC single point with band energies (12 atoms, 24 k-points, with a search for the band edges over many further k-points): 16 s on 16 vCPUs (Intel Xeon).", "Together these used 13 vCPU-minutes."]}}